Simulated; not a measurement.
{"formula": "Ca5Te4S", "space_group": "Immm", "property": "lattice thermal conductivity", "of": {"temperature_K": 600}, "method": {"name": "the phonons' Boltzmann equation with three-phonon, four-phonon and isotope scattering, and wave-like tunnelling between branches, on forces from r²SCAN+rVV10", "program": "The DFT code, phono3py 4.13 and FourPhonon 1.3, with our own scripts for the force constants", "known_error": "In our tests near 300 K, some in PBEsol, crystals that were too anharmonic for this method or had imaginary modes came out at 0.3 to 4 times the measured value."}, "notes": ["Te and S are ordered here on sites with like surroundings, over which a real sample may mix them at random. The conductivity is the ordered model's. Scattering by disorder is left out, so the disordered alloy's may be several times lower, above all where it mixes unlike masses.", "An element's sites are numbered in the order in which the structure lists them.", "Wavevectors q are in the reciprocal axes of the conventional cell.", "The values leave out spin–orbit coupling.", "The remaining notes are on the crystal's structure and ground state.", "The gap in r²SCAN+rVV10 is typically 20 to 30% too narrow, by our tests.", "With spin–orbit coupling a gap in r²SCAN+rVV10 is usually too narrow, so it needn't be nearer the real one than the gap without."], "caution": "Some of these results are doubtful; see the notes after them.", "structure": {"cell": {"a": 4.369, "b": 6.245, "c": 22.054}, "sites": [["Ca", "2a", 0, 0, 0], ["Ca", "4i", 0, 0, 0.2027], ["Ca", "4i", 0, 0, 0.4117], ["Te", "4j", 0.5, 0, 0.0993], ["Te", "4j", 0.5, 0, 0.3052], ["S", "2d", 0.5, 0, 0.5]], "relaxed_in": "r²SCAN+rVV10", "starting_structure": "a calculated one from the Alexandria database"}, "values": {"conductivity_W_per_m_K": null}, "ground_state": {"method": "r²SCAN+rVV10", "program": "dft", "energy_above_hull_meV_per_atom": 41, "magnetic_order": "none"}, "notes_on_the_results": {"notes": ["The conductivity isn't settled, since at 600 K the calculated widths of its phonons are on average 16.6% of their frequencies, counting none as over 100%, and we trust this perturbation theory only up to 8%. Without four-phonon scattering, whose calculated rates are unsure once they are so high, the mean width would be 8.5%. The fitted force constants give no imaginary phonon.", "The solution itself came to 1.36 W/(m K), as a mean over directions. That and the figures below may be far off, and count as no values. In our tests, crystals that were too anharmonic mostly came out at 0.4 to 0.9 times their measured conductivities, but CuI at 4 times. The force constants were fitted to the forces in 128 randomly displaced supercells, with Born charges found by perturbation theory with r²SCAN.", "By direction, the solution came to 1.45 W/(m K) along a, 1.49 along b and 1.16 along c.", "The heat capacity is 1.36 MJ/(m³ K). In displacements as large as classical thermal motion's, the cubic forces are 28% of the harmonic ones. The strongest bonds set that figure, which says little of a loosely held atom. Over all the modes, most of which carry little heat, the phonons' widths are on average 16.6% of their frequencies, and would be 8.5% without four-phonon scattering. Four-phonon collisions make 27% of the scattering of those that carry the heat.", "Half of the heat is carried by phonons below 31 cm⁻¹, and nine tenths below 103, in a spectrum that reaches 272. Half is carried by free paths of over 19 nm, in modes that hold 0.42% of the heat capacity. Half is carried by phonons that are faster than 2.2 km/s, and half by those that live longer than 7.4 ps. These medians follow whichever modes still carry the heat, so more scattering can raise them.", "By frequency, in steps of 20 cm⁻¹ from zero, the shares of the heat are 29, 29, 10, 8, 13, 4, 1, 1 and 1%, with 4% above 180. By branch, counted from the lowest at each wavevector, the first 6 carry 38, 18, 12, 3, 2 and 2%, and the other 24 together 25%.", "These are the 8 modes with the largest shares of the heat on this mesh of 990 wavevectors, each with its number of equivalent wavevectors, its frequency, speed and lifetime, and their joint share: branch 2 at q = (1/15, 0, 1/3), ×4, 17 cm⁻¹, 2.2 km/s, 130 ps, 5.2%; branch 1 at q = (1/15, 0, 0), ×2, 12 cm⁻¹, 2.3 km/s, 200 ps, 4.9%; branch 1 at q = (0, 1/11, 0), ×2, 11 cm⁻¹, 2.3 km/s, 220 ps, 4.9%; branch 1 at q = (0, 0, 1/3), ×2, 12 cm⁻¹, 2.3 km/s, 180 ps, 4.6%; branch 1 at q = (1/15, 0, 1/3), ×4, 16 cm⁻¹, 2.2 km/s, 120 ps, 4.5%; branch 2 at q = (0, 1/11, 0), ×2, 11 cm⁻¹, 2.3 km/s, 150 ps, 3.4%; branch 3 at q = (0, 0, 1/3), ×2, 22 cm⁻¹, 4.4 km/s, 24 ps, 2.1%; branch 3 at q = (0, 1/11, 1/3), ×4, 30 cm⁻¹, 4.2 km/s, 15 ps, 2.1%. The modes nearest Γ also stand for the longer waves that the mesh misses, so their shares, and those of the lowest frequencies, depend on the mesh. The four-phonon rates are sampled at random, so the lifetime and share of a mode that is scattered mostly that way can be far off.", "It would be 64% higher without four-phonon scattering, 1% higher with one isotope of each element, and the same by relaxation times, which treat every collision as resisting the flow. The rise without four-phonon scattering is more than those collisions' share suggests, partly since it rests on modes with little other scattering, which are sampled coarsely. Tunnelling between modes gives 17% of it, or 0.23 W/(m K), which is left out of the shares of the heat above. Our own correction for the longest sound waves, which phono3py's mesh samples poorly, gives 13% of the conductivity. In grains of 100 nm, whose walls scatter every phonon, it is 0.96 W/(m K), or 71% as much. That includes 0.23 W/(m K) of tunnelling, which was calculated again with the walls' scattering added to the modes' widths. Of the heat in those grains, tunnelling aside, half is carried below 56 cm⁻¹ and nine tenths below 134, and the lowest three branches carry 52%. With tunnelling, the conductivity within such a grain is 1.02 W/(m K) along a, 1.10 along b and 0.75 along c. Tunnelling isn't calculated again for the mean values without four-phonon scattering and with one isotope of each element, but is held at 0.23 W/(m K).", "By the fitted force constants, the lowest optical mode at Γ is 56 cm⁻¹, moving the atoms mostly along b, with 88% of its kinetic energy on Ca (85% on Ca1); and the lowest mode of the waves that double the cell, at the zone-boundary point q = (0, 0, 1), is 32 cm⁻¹, moving the atoms mostly along b, with 78% of its kinetic energy on Te (57% on Te2 and 20% on Te1) and 22% on Ca (18% on Ca2). Under 40 cm⁻¹ the fit can be off by tens of cm⁻¹, and can hide a weak instability. A mode can be low because its atoms are heavy, so these shares needn't show which atom is held most loosely.", "At 600 K its phonons are strongly damped. Heat then also shifts their frequencies, which is left out, and can change the value by a third or more.", "A separate calculation of its harmonic spectrum, by frozen waves, found no imaginary mode at its own wavevectors."]}, "run_times": {"this_property": ["Drawing of randomly displaced supercells: 1 s on 4 vCPUs (AMD EPYC).", "r²SCAN+rVV10 single point, 132 runs: from 7 s (30 atoms, 12 k-points) to 23 s (50 atoms, 6 k-points) on 16 vCPUs, summing to 33 min.", "r²SCAN DFPT permittivity and Born charges with their ground state (10 atoms, 64 k-points, further k-points of its own for the field's response): 39 s on 16 vCPUs (AMD EPYC).", "phono3py and FourPhonon, phonon Boltzmann transport with three-phonon scattering and randomly sampled four-phonon processes, after a fit of force constants to given forces (10 atoms, 990 three-phonon q-points): 4.0 min on 16 vCPUs (AMD EPYC).", "Together these used 10 vCPU-hours."]}}